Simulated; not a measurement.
{"formula": "Ti5GeSb2", "space_group": "I4/mcm", "property": "Mössbauer parameters", "of": {"nucleus": "121Sb"}, "method": {"name": "r²SCAN", "program": "dft", "known_error": "In our tests its isomer shifts missed 16 measured ones by 0.5 mm/s on average, and its quadrupole couplings missed 83 measured ones of various elements, three of them Sb's, by 10% in the median."}, "notes": ["The parameters are for atoms at rest. Velocities are for the γ ray of 37.13 keV. The coupling is eQVzz, for the ground level's tabulated quadrupole moment Q of −543 mb (Stone, IAEA, INDC(NDS)-0833, 2021).", "The isomer shift is against InSb, from the density at the nucleus by a straight line that is fitted to the measured shifts of 16 sites. In our tests that line put InSb itself at +0.47 mm/s, and not at zero. How well it ranks similar crystals hasn't been tested.", "Spin–orbit coupling is left out, which can move the gradients at and beside Sb. In our tests it moved some heavy elements' by next to nothing, and Bi's in Bi₂Se₃ by over half."], "values": {"sites": {"Sb": {"isomer_shift_mm_per_s": 2.3, "quadrupole_coupling_mm_per_s": -5.8, "Vzz_1e21_V_per_m2": 13.2, "asymmetry": 0.71, "Vzz_axis": "along c"}}}, "structure": {"cell": {"a": 10.413, "c": 5.177}, "sites": [["Ti", "4b", 0, 0.5, 0.25], ["Ti", "16k", 0.0736, 0.214, 0], ["Ge", "4a", 0, 0, 0.25], ["Sb", "8h", 0.1639, 0.6639, 0]], "relaxed_in": "r²SCAN", "starting_structure": "a calculated one from the Materials Cloud three-dimensional crystals database, as copied in the data set Massive Atomic Diversity"}, "ground_state": {"method": "r²SCAN", "program": "dft", "energy_above_hull_meV_per_atom": 0, "magnetic_order": "none"}, "notes_on_the_results": {"notes": ["By Löwdin's projections, Sb's valence shell holds 1.51 s and 3.86 p electrons, of which the p orbital along the axis of Vzz holds 1.25 electrons, and the two across it 1.31 each on average. These counts move charge from anions to cations, so they compare only between sites with like neighbours, and to about 0.03 electron. In our tests an imbalance of under 0.2 electron followed the gradient poorly. In a few test crystals an s electron was worth about −19 mm/s of shift, and a p electron +1."]}, "run_times": {"this_property": ["r²SCAN single point with electric field gradients (16 atoms, 648 k-points): 11 s on 16 vCPUs (AMD EPYC).", "r²SCAN single point with electric field gradients (16 atoms, 320 k-points): 23 s on 4 vCPUs (AMD EPYC).", "r²SCAN single point (16 atoms, 320 k-points): 27 s on 4 vCPUs (AMD EPYC).", "Together these used 6.3 vCPU-minutes."]}}